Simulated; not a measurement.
{"formula": "Rb3Cr2Cl7", "space_group": "I4/mmm", "property": "electric field gradients and quadrupole couplings", "method": {"name": "r²SCAN+U+rVV10 (U = 1 eV on Cr)", "program": "dft", "known_error": "In our tests on 74 crystals, none a known magnet or with a U, 83 quadrupole couplings lay typically 10% from the measured ones, but small ones can be far off, and in four salts with nearly degenerate d orbitals Fe's Mössbauer splittings were mostly 1.6 to 3 times too large."}, "notes": ["The gradients are for atoms at rest. Vzz is the tensor's principal value of largest size. A coupling is the size of eQVzz/h, for the isotope's tabulated quadrupole moment Q (Stone, IAEA, INDC(NDS)-0833, 2021). A site's number counts its element's sites in the structure's order.", "The gradients are those of the magnetic state, whose order, uneven filling of the orbitals or slight distortion can give a site a gradient or an asymmetry that the structure's symmetry forbids. Where it makes a site's atoms differ, the largest is given. An NQR line leaves out the hyperfine field of that order, which would split it.", "The remaining notes are on the crystal's structure and ground state.", "r²SCAN+U+rVV10 can choose the wrong magnetic order, or give one to a crystal that really has none."], "caution": "Some of these results are doubtful; see the notes after them.", "values": {"sites": {"Rb1": {"Vzz_1e21_V_per_m2": 0.33, "asymmetry": 0.0, "isotope": "87Rb", "quadrupole_coupling_size_MHz": 1.06, "highest_NQR_line_MHz": 0.531}, "Rb2": {"Vzz_1e21_V_per_m2": -0.91, "asymmetry": 0.0, "isotope": "87Rb", "quadrupole_coupling_size_MHz": 2.94, "highest_NQR_line_MHz": 1.47}, "Cr": {"Vzz_1e21_V_per_m2": null}, "Cl1": {"Vzz_1e21_V_per_m2": 13.2, "asymmetry": 0.0, "Vzz_axis": "along c (towards a neighbouring Cr)", "isotope": "35Cl", "quadrupole_coupling_size_MHz": 26.1, "highest_NQR_line_MHz": 13.0}, "Cl2": {"Vzz_1e21_V_per_m2": 6.21, "asymmetry": 0.0, "Vzz_axis": "along c (towards a neighbouring Cr)", "isotope": "35Cl", "quadrupole_coupling_size_MHz": 12.3, "highest_NQR_line_MHz": 6.13}, "Cl3": {"Vzz_1e21_V_per_m2": 12.3, "asymmetry": 0.05, "Vzz_axis": "at right angles to c (towards a neighbouring Cr)", "isotope": "35Cl", "quadrupole_coupling_size_MHz": 24.4, "highest_NQR_line_MHz": 12.2}}}, "structure": {"cell": {"a": 4.94, "c": 25.901}, "sites": [["Rb", "2a", 0, 0, 0], ["Rb", "4e", 0, 0, 0.1823], ["Cr", "4e", 0, 0, 0.4036], ["Cl", "2b", 0, 0, 0.5], ["Cl", "4e", 0, 0, 0.3074], ["Cl", "8g", 0, 0.5, 0.0942]], "relaxed_in": "r²SCAN+U+rVV10 (U = 1 eV on Cr)", "starting_structure": "a calculated one from the Alexandria database"}, "ground_state": {"method": "r²SCAN+U+rVV10", "program": "dft", "energy_above_hull_meV_per_atom": 9, "magnetic_order": "ferromagnetic", "kind_of_order_is_decided_in_this_method": false}, "notes_on_the_results": {"notes": ["In 10²¹ V/m², Vzz comes out as −0.92 (asymmetry 0.00) at Cr. That isn't given as a value, since it changes much with the k-points.", "By Löwdin's projections, Cl1's p orbital along the axis of Vzz holds 1.73 electrons, and the two across it 1.94 each on average; Cl2's p orbital along the axis of Vzz holds 1.83 electrons, and the two across it 1.94 each on average; Cl3's p orbital along the axis of Vzz holds 1.74 electrons, and the two across it 1.94 each on average. These counts move charge from anions to cations, so they compare only between sites with like neighbours, and to about 0.03 electron. In our tests such counts followed large changes of a gradient, but not always those of about 10%.", "At Rb1 and Rb2, a coarser mesh of k-points may change the gradient by up to a quarter, or by 0.04 × 10²¹ V/m² where it is small.", "The remaining notes are on the crystal's structure and ground state.", "The magnetic order is undecided, since the lowest states are too close to rank with confidence.", "The Cr ions lie on a symmetry axis and, by a rough count from the net moment, may have their d level partly filled, and no run started from a Jahn–Teller distortion that alternates from ion to ion. So r²SCAN+U+rVV10 could have missed a gap that needs such a distortion, or an order of the orbitals or charges.", "The electrons with a U may settle in several states, and this is the lowest that a search found in this cell.", "The crystal comes out as a metal with its U, which suits insulators: a U favours moments, and an order of charges or orbitals that would open a gap can be missed."]}, "run_times": {"this_property": ["r²SCAN+U+rVV10 single point with electric field gradients, 2 runs (12 atoms, spin-polarised): 23 s (288 k-points) and 48 s (675 k-points) on 16 vCPUs (Intel Xeon).", "r²SCAN+U+rVV10 single point (12 atoms, 288 k-points, spin-polarised): 26 s on 16 vCPUs (Intel Xeon).", "Together these used 26 vCPU-minutes."]}}